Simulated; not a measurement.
{"formula": "Co2HTeO6", "space_group": "P1", "property": "refractive index and optical absorption", "method": {"name": "r²SCAN+U by independent particles, moved to HSE06's gap, without excitons, local fields, phonons or spin–orbit coupling", "program": "dft", "known_error": "We have no test on magnets, and in our tests on 54 other crystals with direct gaps over 1.2 eV, it missed the refractive index measured below the gap by 3% on average."}, "notes": ["In a magnet one shift for all transitions is crude, and those within an ion's own shell, which colour many such crystals, are missing. If p, d or f levels of Te form a band edge, spin–orbit coupling mixes them, which can brighten a weak or forbidden transition, though not one that parity forbids.", "The onsets share the error of HSE06's gap. In our tests on 44 magnetic insulators of 3d metals, HSE06 missed the measured gap, mostly an edge of absorption, by 0.7 eV on average, and was usually too wide.", "The remaining notes are on the crystal's structure and ground state.", "In our tests on oxides, the gap in r²SCAN with a U missed measured ones by 0.5 eV on average, and was about as often too wide as too narrow.", "r²SCAN+U can choose the wrong magnetic order, or give one to a crystal that really has none."], "values": {"refractive_index_at_long_wavelengths": 2.02, "electronic_permittivity": 4.09, "refractive_index_at_589_nm": 2.09, "refractive_index_at_589_nm_by_polarisation": {"nearly perpendicular to the ab plane": 1.99, "at 49° from b": 2.11, "at 20° from a": 2.15}, "birefringence_at_long_wavelengths": 0.141, "birefringence_at_589_nm": 0.159, "abbe_number": 22, "onset_of_direct_absorption_at_1_per_μm_eV": 3.97, "onset_above_band_gap_eV": 0.11, "onset_of_direct_absorption_at_10_per_μm_eV": 4.09, "direct_absorption_at_589_nm_per_μm": 0, "efficiency_of_an_ideal_solar_cell_0.5_μm_thick_by_direct_absorption_percent": 0.0}, "structure": {"cell": {"a": 5.018, "b": 5.039, "c": 5.181, "alpha": 69.74, "beta": 81.35, "gamma": 60.42}, "sites": [["Co", "1a", 0, 0, 0], ["Co", "1a", 0.3268, 0.4796, 0.621], ["H", "1a", 0.1717, 0.2364, 0.2507], ["Te", "1a", 0.6626, 0.6829, 0.9961], ["O", "1a", 0.3223, 0.0598, 0.7762], ["O", "1a", 0.3384, 0.6189, 0.2177], ["O", "1a", 0.6922, 0.4149, 0.7916], ["O", "1a", 0.7087, 0.8907, 0.2137], ["O", "1a", 0.9794, 0.2426, 0.2256], ["O", "1a", 0.9723, 0.7784, 0.7827]], "relaxed_in": "r²SCAN+U (U = 2.3 eV on Co)", "starting_structure": "a calculated one from the Alexandria database"}, "ground_state": {"method": "r²SCAN+U", "program": "dft", "energy_above_hull_meV_per_atom": 49, "magnetic_order": "antiferromagnetic"}, "notes_on_the_results": {"notes": ["Every transition is moved up by 1.04 eV, which makes the least direct gap 3.97 eV, as in HSE06. The band gap in HSE06 is 3.85 eV, and without phonons nothing is absorbed between the two.", "The transition across r²SCAN+U's least direct gap is weak: its Kane energy 2|p|²/m is 0.02 eV, as a mean over polarisations. No transition at that point up to 3.0 eV higher has a mean Kane energy of 1 eV.", "Up to 11 eV, the mean ε₂, smoothed by 0.1 eV, has peaks of 2.1 at 4.3 eV, 3.8 at 6.0 eV and 3.8 at 6.9 eV."]}, "run_times": {"this_property": ["HSE06 single point with band energies (20 atoms, 32 k-points, bands at 9 k-points, spin-polarised): 2.6 min on 16 vCPUs (Intel Xeon).", "r²SCAN+U single point with independent-particle optics (20 atoms, 224 k-points, 112-point k-mesh for the optics, 158 bands, k·p interpolation between the k-points, spin-polarised): 3.9 min on 16 vCPUs (Intel Xeon).", "r²SCAN+U single point with independent-particle optics (20 atoms, 224 k-points, 1 k-point for the optics, 50 empty bands, spin-polarised): 3.0 min on 16 vCPUs (Intel Xeon).", "Together these used 2.5 vCPU-hours."]}}